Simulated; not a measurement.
{"formula": "KMnO4", "space_group": "Pnma", "property": "dielectric response", "method": {"name": "r²SCAN perturbation theory, at 0 K", "program": "dft"}, "notes": ["The indices and the reflectance, at normal incidence, hold well below the gap and above the vibrations, and the polarisability is by Clausius and Mossotti's relation. A single permittivity is a mean over directions, and the single index and the reflectance follow from the mean electronic permittivity. The principal indices are listed lowest first, and the birefringence is their spread.", "Tensors have x along a and y in the plane of a and b, and a Born tensor is that of the atom at its site's listed position, with a row for each direction of the field. An element's sites are numbered in the structure's order.", "The listed frequencies are harmonic, at Γ and transverse, with each degenerate set given once, and a negative one is imaginary. Stability away from Γ wasn't calculated.", "The remaining notes are on the crystal's structure and ground state.", "The gap in r²SCAN is typically 20 to 30% too narrow, by our tests."], "caution": "Some of these results are doubtful; see the notes after them.", "values": {"static_permittivity": null, "electronic_permittivity": 2.85, "ionic_permittivity": null, "refractive_index": 1.69, "principal_refractive_indices": [1.665, 1.692, 1.704], "birefringence": 0.039, "reflectance_below_the_gap": 0.065, "electronic_polarisability_Å3_per_formula_unit": 8.55, "static_permittivity_tensor": null, "electronic_permittivity_tensor": [[2.77, 0, 0], [0, 2.9, 0], [0, 0, 2.86]], "born_charges_e": [{"site": "K", "mean": 1.31, "tensor": [[1.34, 0, -0.23], [0, 1.27, 0], [-0.2, 0, 1.32]]}, {"site": "Mn", "mean": 2.45, "tensor": [[2.33, 0, 0.24], [0, 2.56, 0], [-0.05, 0, 2.47]]}, {"site": "O1", "mean": -0.9, "tensor": [[-1.04, 0, 0.64], [0, -0.4, 0], [0.84, 0, -1.27]]}, {"site": "O2", "mean": -0.87, "tensor": [[-1.67, 0, 0.6], [0, -0.33, 0], [0.6, 0, -0.61]]}, {"site": "O3", "mean": -1.0, "tensor": [[-0.49, 0.14, -0.17], [0.1, -1.55, 0.79], [-0.09, 0.73, -0.95]]}], "infrared_active_frequencies_cm-1": [-22, 54, 69, 71, 105, 112, 119, 123, 129, 137, 150, 375, 382, 382, 417, 419, 426, 432, 436, 938, 939, 962, 977, 986, 999, 1028], "permittivity_that_each_adds": null, "other_optical_frequencies_cm-1": [30, 31, 39, 45, 53, 58, 63, 73, 78, 78, 80, 87, 89, 96, 110, 112, 113, 118, 121, 127, 142, 152, 377, 377, 380, 380, 387, 414, 424, 428, 428, 431, 433, 438, 939, 940, 963, 976, 978, 979, 990, 995, 1015], "highest_polar_longitudinal_frequency_cm-1": 1033}, "measured": ["Measured: highest zone-centre phonon 918 cm⁻¹ (Raman).", "Measured: refractive index 1.59 (orthorhombic, H0_2, at 589 nm).", "Measured: refractive index 1.59 (orthorhombic, at 589 nm, 298 K, anisotropic crystal)."], "structure": {"cell": {"a": 9.041, "b": 5.645, "c": 7.362}, "sites": [["K", "4c", 0.1817, 0.25, 0.1571], ["Mn", "4c", 0.0625, 0.25, 0.6925], ["O", "4c", 0.1869, 0.25, 0.5394], ["O", "4c", 0.4025, 0.25, 0.8973], ["O", "8d", 0.081, 0.0192, 0.8164]], "relaxed_in": "r²SCAN", "starting_structure": "a measured one from the Crystallography Open Database"}, "ground_state": {"method": "r²SCAN", "program": "dft", "energy_above_hull_meV_per_atom": 25, "magnetic_order": "none"}, "notes_on_the_results": {"notes": ["The static permittivity is too unsure to count as a result. A polar vibration, at 22i cm⁻¹, is too near zero to tell whether the crystal would distort, since for such a vibration a real frequency under 29 cm⁻¹ can't be told from an imaginary one. From the electrons and the real vibrations alone, the static permittivity would be 6.12 along a, 4.94 along b and 5.51 along c, with a mean of 5.52. That leaves out a polar vibration that came out imaginary or at zero, so a real crystal's value may be far higher for a field along that vibration's dipole.", "The lowest optical vibration's kinetic energy is 70% O and 26% K, and the highest one's 69% O and 31% Mn.", "By site, the lowest vibration's kinetic energy is 37% O3, 26% K, 18% O1 and 15% O2.", "The structure's symmetry forbids piezoelectricity."], "on_the_method": {"known_error": "In our tests against measurements, in r²SCAN, electronic permittivities under 5, in transition metals' compounds, were typically 10% off (4 crystals)."}}, "run_times": {"this_property": ["r²SCAN DFPT Γ-point phonons, permittivity and Born charges with their ground state (24 atoms, 54 k-points, further k-points of its own for the field's response): 2.4 min on 16 vCPUs (Intel Xeon)."]}}